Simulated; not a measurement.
{"property": "core-level binding energies and their shifts (XPS)", "molecule": "Co2(CO)8", "molecule_name": "dicobalt octacarbonyl", "structure_from": "One conformer of a single free molecule, which r²SCAN+rVV10 in our DFT code relaxed from the learned potential OrbMol's. Some such vapours are largely dimers, and some of these compounds may never have been made.", "definition": "A binding energy is the energy that takes one electron out of that atom's core shell, with the other electrons relaxed and the nuclei held, as in the main line of an X-ray photoelectron spectrum (XPS). It counts from the vacuum level. A shift is this line less the other, so that a positive one is a higher binding energy. Its initial-state part is the change in the depth of the shell's Kohn–Sham level without a hole, and its final-state part is the rest, which is negative where the hole is better screened. Satellites, multiplets and vibrations are left out.", "method": "Plane-wave PAW DFT in VASP 6.6.1, in r²SCAN, HSE06, RPBE and PBEsol, all on that one structure, with a cutoff of 450 eV, real-space projectors, Gaussian smearing of 0.05 eV and a cube 18 Å wide, with the Coulomb kernel cut off. The PAW files are Co, C and O. Each energy is the difference of two self-consistent total energies, with and without the hole (ΔSCF). The hole is spherical and has no spin, and the rest of the core is frozen. The runs have no spin. The electron leaves the molecule. With a hole the bands' fillings are held, with few or no empty bands, so VASP's warnings of too few bands and of their order are expected. The energy is minimised until a step gains under 3 meV, or for at most 40 steps (twice, if those still gain over 30), in PBEsol from the ground state's orbitals, and then in each other functional from the last one's. That aims at the state which grows out of the ground state, though where the hole pulls an empty level down, electrons can drift into it. Charges are Bader's, from critic2, and count the hole's own. They're only a rough guide to a shift, since a hole makes its atom's basin swell, and the border between two atoms of one element moves easily.", "scale": "The calculation gives only differences, so each functional is made to match one measured line of each element, which no shift depends on: Co 2p3/2 at 778.06 eV from the Fermi level in CoTe₂ (as given by Shelke et al., 2025), with HSE06 made to match r²SCAN on CoCp(CO)2 gas instead; C 1s at 290.84 eV in CH4 gas (as given by Wang and Chong, 2025); O 1s at 539.9 eV in H2O gas (as given by Ozaki et al., 2016). ", "known_errors": "Our lab check was on free molecules. r²SCAN missed 90 measured shifts between two gases or two atoms of one by 0.14 eV on average, or 7% of their mean size (HSE06 by 0.16 eV, RPBE by 0.21 eV and PBEsol by 0.17 eV), and by 0.8 at most, and had the right sign in 86 of the 86 of 0.2 eV or more. That met our own marks. A transition metal's own line in a compound is less sure: r²SCAN missed 6 measured shifts of Ti, Cr, Fe and Co between gases by 0.45 eV on average, or 18% (HSE06 by 0.30 eV). The scale of Co is set in a metallic crystal, and carries over to other materials less well. On such scales r²SCAN's binding energies of gases were off from measurements by -0.1 to +0.1 eV for Sn, -1.2 to -0.3 eV for Ti, -1.1 to -0.3 eV for Cr, +0.3 to +0.4 eV for Fe and +0.2 to +0.9 eV for Co (at most 0.3%), and no other element was tested. A distance between such a line and another element's has that error too, and shifts between like compounds should be surer. On the molecules by which we chose the PAW files, r²SCAN's shifts differed on average from those of all-electron PySCF, whose whole core relaxes, by 0.04 eV for Co (5%; 2 molecules; 0.17 eV in the final-state part alone), 0.05 eV for C (1%; 10 molecules; 0.03 eV in the final-state part alone) and 0.03 eV for O (2%; 8 molecules; 0.05 eV in the final-state part alone). A line also depends on its structure: bonds 0.02 Å shorter moved one molecule's Hf 4f by 0.22 eV.", "lines": [{"line": "Co 2p3/2", "atom": "Co1", "which_is": "Co bonded to 5 C and Co", "atoms_like_it_with_itself": 2, "bond_lengths_ang": {"C": [1.78, 1.79, 1.79, 1.93, 1.94], "Co": [2.51]}, "binding_energy_eV": {"r²SCAN": 787.29, "HSE06": 787.07, "RPBE": 787.12, "PBEsol": 787.26}, "shifts": [{"from": "free CoCp(CO)2's Co bonded to 7 C", "eV": {"r²SCAN": 0.81, "HSE06": 0.6, "RPBE": 0.79, "PBEsol": 0.83}, "initial-state_part_in_r²SCAN_eV": 1.54, "final-state_part_in_r²SCAN_eV": -0.73}], "in_r²SCAN": {"bader_charge_without_and_with_the_hole_e": [0.57, 0.44]}}, {"line": "C 1s", "atom": "C2", "which_is": "C bonded to O and Co", "atoms_like_it_with_itself": 6, "bond_lengths_ang": {"O": [1.14], "Co": [1.79]}, "binding_energy_eV": {"HSE06": 294.22, "RPBE": 293.48, "PBEsol": 293.83}, "shifts": [{"from": "free CH4's C bonded to 4 H", "eV": {"HSE06": 3.38, "RPBE": 2.64, "PBEsol": 2.99}, "initial-state_part_in_r²SCAN_eV": 4.58, "final-state_part_in_r²SCAN_eV": -1.57}], "in_r²SCAN": {"bader_charge_without_and_with_the_hole_e": [1.01, 0.47], "range_of_the_like_atoms'_initial-state_shifts_from_this_one_eV": [-0.21, 0.01]}}, {"line": "O 1s", "atom": "O3", "which_is": "O bonded to C", "atoms_like_it_with_itself": 6, "bond_lengths_ang": {"C": [1.14]}, "binding_energy_eV": {"r²SCAN": 540.15, "HSE06": 540.16, "RPBE": 539.91, "PBEsol": 540.14}, "shifts": [{"from": "free H2O's O bonded to 2 H", "eV": {"r²SCAN": 0.25, "HSE06": 0.26, "RPBE": 0.01, "PBEsol": 0.24}, "initial-state_part_in_r²SCAN_eV": 2.84, "final-state_part_in_r²SCAN_eV": -2.59}], "in_r²SCAN": {"bader_charge_without_and_with_the_hole_e": [-1.12, -0.66], "range_of_the_like_atoms'_initial-state_shifts_from_this_one_eV": [-0.2, 0.01]}}, {"line": "C 1s", "atom": "C4", "which_is": "C bonded to O and 2 Co", "atoms_like_it_with_itself": 2, "bond_lengths_ang": {"O": [1.16], "Co": [1.93, 1.94]}, "binding_energy_eV": {"r²SCAN": 293.29, "HSE06": 293.37, "RPBE": 293.03, "PBEsol": 293.39}, "shifts": [{"from": "free CH4's C bonded to 4 H", "eV": {"r²SCAN": 2.45, "HSE06": 2.53, "RPBE": 2.19, "PBEsol": 2.55}, "initial-state_part_in_r²SCAN_eV": 4.39, "final-state_part_in_r²SCAN_eV": -1.94}], "in_r²SCAN": {"bader_charge_without_and_with_the_hole_e": [0.88, 0.24]}}, {"line": "O 1s", "atom": "O5", "which_is": "O bonded to C", "atoms_like_it_with_itself": 2, "bond_lengths_ang": {"C": [1.16]}, "binding_energy_eV": {"r²SCAN": 538.81, "HSE06": 538.6, "RPBE": 538.62, "PBEsol": 538.86}, "shifts": [{"from": "free H2O's O bonded to 2 H", "eV": {"r²SCAN": -1.09, "HSE06": -1.3, "RPBE": -1.28, "PBEsol": -1.04}, "initial-state_part_in_r²SCAN_eV": 1.77, "final-state_part_in_r²SCAN_eV": -2.86}], "in_r²SCAN": {"bader_charge_without_and_with_the_hole_e": [-1.14, -0.69]}}], "agreement_of_the_functionals": {"shifts_whose_sign_they_agree_on": 4, "shifts_whose_sign_they_disagree_on": 0, "other_shifts_within_0.1_eV_of_zero_in_one_or_more": 1, "their_mean_span": "0.37 eV, or 24% of the shifts' mean size"}, "structure": {"about": "In Å. The atoms with lines are numbered.", "atoms": ["Co1 0.00 0.00 0.00", "C2 -0.17 -0.29 1.76", "O3 -0.30 -0.48 2.88", "C4 0.91 0.45 -1.64", "O5 0.71 0.99 -2.65", "C -0.36 1.75 0.15", "O -0.62 2.85 0.24", "C -1.42 -0.73 -0.79", "O -2.36 -1.18 -1.25", "C 1.06 -1.62 -0.05", "O 0.96 -2.75 0.23", "Co 2.38 -0.37 -0.68", "C 2.92 -1.37 -2.05", "O 3.31 -2.00 -2.92", "C 3.37 -0.87 0.72", "O 4.01 -1.20 1.61", "C 3.23 1.20 -0.85", "O 3.78 2.19 -0.97"]}, "run_times": ["the ground state of a molecule in VASP, in PBEsol and then RPBE and then r²SCAN and then HSE06 (18 atoms): 332 s on 16 vCPUs (Intel Xeon).", "a core hole of a molecule in VASP, in PBEsol and then RPBE and then r²SCAN and then HSE06, 5 runs (18 atoms): 323 to 407 s each on 16 vCPUs (AMD EPYC, Intel Xeon)."]}